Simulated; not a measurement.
{"formula": "Y2Ni4Ge3Sb", "space_group": "P-4m2", "property": "Mössbauer parameters", "of": {"nucleus": "121Sb"}, "method": {"name": "r²SCAN", "program": "dft", "known_error": "In our tests its isomer shifts missed 16 measured ones by 0.5 mm/s on average, and its quadrupole couplings missed 83 measured ones of various elements, three of them Sb's, by 10% in the median."}, "notes": ["The parameters are for atoms at rest. Velocities are for the γ ray of 37.13 keV. The coupling is eQVzz, for the ground level's tabulated quadrupole moment Q of −543 mb (Stone, IAEA, INDC(NDS)-0833, 2021).", "The isomer shift is against InSb, from the density at the nucleus by a straight line that is fitted to the measured shifts of 16 sites. In our tests that line put InSb itself at +0.47 mm/s, and not at zero. How well it ranks similar crystals hasn't been tested.", "Spin–orbit coupling is left out, which can move the gradients at and beside Sb. In our tests it moved some heavy elements' by next to nothing, and Bi's in Bi₂Se₃ by over half."], "values": {"sites": {"Sb": {"isomer_shift_mm_per_s": 1.6, "quadrupole_coupling_mm_per_s": 7.33, "Vzz_1e21_V_per_m2": -16.7, "asymmetry": 0, "Vzz_axis": "along c"}}}, "structure": {"cell": {"a": 4.127, "c": 9.763}, "sites": [["Y", "2g", 0, 0.5, 0.2331], ["Ni", "1a", 0, 0, 0], ["Ni", "1b", 0.5, 0.5, 0], ["Ni", "2g", 0, 0.5, 0.6375], ["Ge", "1c", 0.5, 0.5, 0.5], ["Ge", "2g", 0, 0.5, 0.8765], ["Sb", "1d", 0, 0, 0.5]], "relaxed_in": "r²SCAN", "starting_structure": "a calculated one from the Alexandria database"}, "ground_state": {"method": "r²SCAN", "program": "dft", "energy_above_hull_meV_per_atom": 76, "magnetic_order": "none"}, "notes_on_the_results": {"notes": ["By Löwdin's projections, Sb's valence shell holds 1.51 s and 3.48 p electrons, of which the p orbital along the axis of Vzz holds 1.32 electrons, and the two across it 1.08 each on average. These counts move charge from anions to cations, so they compare only between sites with like neighbours, and to about 0.03 electron. In our tests such counts followed large changes of a gradient, but not always those of about 10%. In a few test crystals an s electron was worth about −19 mm/s of shift, and a p electron +1."]}, "run_times": {"this_property": ["r²SCAN single point with electric field gradients (10 atoms, 2,352 k-points): 38 s on 16 vCPUs (AMD EPYC).", "r²SCAN single point with electric field gradients (10 atoms, 1,152 k-points): 58 s on 4 vCPUs (AMD EPYC).", "r²SCAN single point (10 atoms, 576 k-points): 49 s on 4 vCPUs (AMD EPYC).", "Together these used 17 vCPU-minutes."]}}